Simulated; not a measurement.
{"fragment": "MoBr3", "formula": "MoBr3", "covered_by": "I*, 6 in the cell, or 5.3 a nm²", "face": "Mo(110)", "about": "Part of a network of reactions for the thermal atomic layer deposition of Mo on itself. The slab was cut from the crystal at rev-vdW-DF2's lattice (a = 3.149 Å), and is 6.7 Å thick, with its lowest 50% of atoms held. In rev-vdW-DF2's tests of this slab with Cl, CO and an adatom, a finer k-mesh than the energies' moved an energy of adsorption by up to 0.03 eV (1.5%), a wider cell (where the site was the same) by 0.02 eV (0.8%), and more held layers by 0.02 eV (0.9%), where the percentages are of those energies' mean size. ", "method": "Plane-wave PAW DFT in our DFT code. rev-vdW-DF2 made the structures and vibrations, from starts that learned potentials proposed, and r²SCAN+rVV10, optB88-vdW and RPBE are single points on those structures. optB88-vdW is close kin to rev-vdW-DF2, so their agreement shows little. RPBE has no dispersion, so it binds large fragments too weakly, to the slab and to each other. A star marks what is adsorbed. Energies are electronic, with no zero-point energy unless they say so. PET-MAD ran with D3 dispersion. The slab is Mo64, with its lowest 32 atoms held, in a cell of 1.12 nm² by 25 Å, with a dipole correction. Its k-mesh is 2×2 shifted for structures and 3×3 for energies, which are extrapolated from a Gaussian smearing of 0.2 eV. Each energy had a search for lower electronic states. rev-vdW-DF2's also tested for a magnet, and the other methods have spin only where it found one. In a bond or a structure the slab's atoms are marked (s) and the layer's (l), and z is from the slab's highest atom under the layer alone. Atoms count as bonded within 1.22 times the sum of their covalent radii plus 0.1 Å, and hollows of different stacking aren't told apart. Wavenumbers are with the slab held still, so by the reduced mass the stretch of a bond to one of its atoms is too low, by up to about half where that atom is much the lighter. The layer is held still too, so the stretch of a heavy atom's bond to one of its light atoms can be several times too low. The layer's copies are spectators, and whatever the equation names is added to them. Every structure has that same count, which stay whole on the slab but are arranged anew, and its energy is taken against the layer alone, as its own search arranged it, which needn't be the lowest way. What is added can squeeze the spectators into the rest of a small cell, which can cost more than on a wide face at this coverage. Only a metal atom that is added, bare or in a complex, may bond to spectators, and not if one of its ligands is their like. Any other bond to one counts as another species, and so as another step. Whether such a layer would form, or last at a process's temperature, isn't tested here.", "the_layer_alone_in_rev-vdW-DF2": {"copies_by_their_bonds": {"I to 3 Mo": 6}}, "known_errors": ["Against 9 binding energies of H, O and small molecules on Ru, Rh and Ir, derived from measurements, the mean absolute error was 0.33 eV (29% of the mean size) in rev-vdW-DF2, 0.49 (43%) in r²SCAN+rVV10, 0.33 (29%) in optB88-vdW and 0.29 (25%) in RPBE. In rev-vdW-DF2, all of them were too strong. RPBE's error is mostly that of NH₃ and two alkanes, which it binds too weakly or not at all. In rev-vdW-DF2, 7 differences between them of over 0.2 eV (0.61 on average) were 25% off, and 100% had the right sign. So rev-vdW-DF2 missed our pass mark (0.2 eV and 25%, with differences under 50% off and 85% right in sign). Trends between faces are barely tested. No measured case had a halogen, a precursor or a large ligand, or was on Mo or a compound.", "In all 26 whole reactions that were checked against tabulated enthalpies (of metal halides, carbonyls and RuO₄), all four methods put the way from the gaseous precursor to the film too far uphill, by a mean 1.6 to 1.9 eV a molecule (47% to 57% of the mean size). Their spread doesn't show this error, and how it's shared among the steps is unknown.", "That check is of clean faces. Among spectators only two values were checked, water's binding among O on Ru and CO's barrier to burning among O on Rh (with 0.44 of a layer, against the measured 0.5), and the mean absolute error was 0.18 eV (20% of the mean size) in rev-vdW-DF2, 0.33 (37%) in r²SCAN+rVV10, 0.18 (21%) in optB88-vdW and 0.27 (30%) in RPBE. These are too few for a pass.", "A lower arrangement may exist. A fragment that is no step's reactant has seldom had such a start.", "Of 161 random states and tops on covered faces, a search twice as long from another seed found one lower by over 0.1 eV for 29 (18%), by 1.12 eV at most, and only a higher one for 25. It found one for 1 of the 2 that had none.", "In 14 random cases with no spin in the narrower cells, VASP's r²SCAN+rVV10 gave the saddles' heights over their two ends within 0.008 eV of this program's on average (1.0% of their mean size), and 0.04 eV at worst."], "search": "The learned potential PET-MAD relaxed 72 starts, and then 32 changes to the lowest. Some were set aside, as it broke up (2 starts); a spectator rose out of contact with the slab (1 start). Another learned potential relaxed the lowest again. DFT relaxed 3 of the proposed structures.", "reaction": "MoBr3(g) → MoBr3*", "its_energy_eV": {"covered": {"rev-vdW-DF2": -3.99, "r²SCAN+rVV10": -3.79, "optB88-vdW": -3.8, "RPBE": -1.63, "range": "2.36 eV, 71% of their mean size (0.20 eV without RPBE)", "signs": "agree"}}, "in_rev-vdW-DF2": {"bonded": "Mo to 4 Mo; Br to 1 Mo; Br to 3 Mo; Mo to a spectator's I (×2)", "bonds_to_the_slab_Å": {"Mo1–Mo(s)": [2.7, 2.72, 2.85, 3.27], "Br3–Mo(s)": [2.6], "Br4–Mo(s)": [2.57, 3.05, 3.08]}, "own_bonds_Å": {"Mo1–Br2": 2.61, "Mo1–Br3": 2.56, "Mo1–Br4": 2.67}, "bader_charge_e": -0.74, "bader_charges_e": {"Mo1": 0.73, "Br2": -0.55, "Br3": -0.46, "Br4": -0.46}, "work_function_eV": {"the_layer_alone": 4.17, "with_it": 4.97}, "wavenumbers_cm-1": "46 51 81 88 92 111 130 149 150 173 212 230", "to_the_nearest_spectators_Å": ["Mo1–I(l) 2.89", "Mo1–I(l) 2.90", "Br3–I(l) 3.50"], "structure_Å": "Mo1 0.00 0.00 2.09; Br2 0.17 -0.14 4.69; Br3 -2.03 1.45 2.65; Br4 2.17 -1.55 2.26; Mo(s) -2.08 1.49 0.06; Mo(s) -1.26 -1.04 -0.06; Mo(s) 0.58 1.57 -0.06; Mo(s) 1.46 -1.01 -0.15; Mo(s) 4.18 -0.99 -0.01; Mo(s) 2.34 -3.58 0.00; I(l) 2.01 2.06 2.36; I(l) -1.29 -2.58 2.35; I(l) -4.87 3.46 2.30"}, "notes": ["On the clean face it relaxed to MoBr* + 2 Br*."], "run_times": ["a search for a fragment's layers with the learned potential PET-MAD (74 atoms): 528 s on 16 vCPUs (AMD EPYC).", "anneals by molecular dynamics, and relaxations with a learned potential, and not DFT (70 atoms): 91 s on one shared H100.", "relaxations with a learned potential, and not DFT, 2 runs (70 to 74 atoms): 1 to 2 s each on one shared H100.", "rev-vdW-DF2 relaxation of a slab in our DFT code, 8 runs (70 to 74 atoms): 46 to 630 s each on 16 vCPUs (AMD EPYC, Intel Xeon).", "rev-vdW-DF2 single point on a slab in our DFT code, with a search for lower electronic states, 4 runs (70 to 74 atoms): 30 to 469 s each on 16 vCPUs (AMD EPYC).", "a search for a fragment's poses with the learned potential PET-MAD (68 atoms): 352 s on 16 vCPUs (AMD EPYC).", "a search for a fragment's poses among spectators with the learned potential PET-MAD (74 atoms): 260 s on 16 vCPUs (AMD EPYC).", "r²SCAN+rVV10 single point on a slab in our DFT code, with a search for lower electronic states, 2 runs (70 to 74 atoms): 316 to 408 s each on 16 vCPUs (AMD EPYC, Intel Xeon).", "optB88-vdW single point on a slab in our DFT code, with a search for lower electronic states, 2 runs (70 to 74 atoms): 159 to 165 s each on 16 vCPUs (Intel Xeon).", "RPBE single point on a slab in our DFT code, with a search for lower electronic states, 2 runs (70 to 74 atoms): 48 to 58 s each on 16 vCPUs (AMD EPYC).", "rev-vdW-DF2 force constants of an adsorbate by finite differences in our DFT code (74 atoms): 371 s on 16 vCPUs (AMD EPYC)."]}